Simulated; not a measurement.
{"formula": "KLiN2H4S2O6", "space_group": "P2_1", "property": "band gap under pressure", "method": {"name": "r²SCAN, from cells of slightly less and more volume with the shape and atoms relaxed, at 0 K", "program": "dft", "known_error": "In our tests of r²SCAN on nine mostly stiff crystals without moments, the gap's dE/d ln V was on average 1.0 eV from the measured one and its dE/dP 7 meV per GPa, though a soft crystal's error per GPa can be many times that."}, "notes": ["The remaining notes are on the crystal's structure and ground state.", "The gap in r²SCAN is typically 20 to 30% too narrow, by our tests."], "values": {"gap_slope_with_pressure_meV_per_GPa": 133, "gap_slope_with_log_volume_eV": -3.26, "least_direct_gap_slope_with_log_volume_eV": -3.33, "hydrostatic_bulk_modulus_GPa": 24.5}, "structure": {"cell": {"a": 5.18, "b": 8.461, "c": 8.836, "beta": 105.15}, "sites": [["K", "2a", 0.2039, 0, 0.0379], ["Li", "2a", 0.0979, 0.6892, 0.6581], ["N", "2a", 0.4128, 0.3092, 0.7375], ["N", "2a", 0.4462, 0.4518, 0.4266], ["H", "2a", 0.3268, 0.5476, 0.4291], ["H", "2a", 0.3569, 0.9827, 0.5408], ["H", "2a", 0.46, 0.3397, 0.6356], ["H", "2a", 0.4897, 0.2011, 0.7771], ["S", "2a", 0.0857, 0.308, 0.7055], ["S", "2a", 0.3608, 0.3701, 0.25], ["O", "2a", 0.0022, 0.4734, 0.6789], ["O", "2a", 0.0339, 0.7116, 0.4337], ["O", "2a", 0.0334, 0.243, 0.8465], ["O", "2a", 0.0777, 0.3307, 0.2264], ["O", "2a", 0.4033, 0.4822, 0.1333], ["O", "2a", 0.4727, 0.7288, 0.738]], "relaxed_in": "r²SCAN", "starting_structure": "a measured one from the Crystallography Open Database"}, "ground_state": {"method": "r²SCAN", "program": "dft", "energy_above_hull_meV_per_atom": 74, "band_gap_eV": 6.16, "magnetic_order": "none"}, "notes_on_the_results": {"notes": ["With 2% less and more volume (steps of 0.02 in ln V), and the shape and atoms relaxed, the pressure changes by +0.52 and −0.46 GPa, which is a bulk modulus of 24.5 GPa. Each 1% of volume changes a by 0.40%, b by 0.24% and c by 0.38%, and the angles too.", "The r²SCAN gap changes by +66 meV when squeezed and by −64 meV when stretched, so dE/d ln V is −3.26 eV and dE/dP is 132.9 meV per GPa.", "The least direct gap changes by +68 meV when squeezed and by −65 meV when stretched, so its dE/d ln V is −3.33 eV and its dE/dP is 135.7 meV per GPa."]}, "run_times": {"this_property": ["r²SCAN relaxation in a fixed cell, 7 runs (32 atoms, 120 k-points): from 35 s (2 steps) to 81 s (4 steps) on 16 vCPUs (AMD EPYC), summing to 8.1 min.", "r²SCAN single point with band energies, 3 runs (32 atoms, 24 k-points, bands at 23 k-points): 11 to 13 s each on 16 vCPUs (AMD EPYC), summing to 36 s.", "Together these used 2.3 vCPU-hours."]}}